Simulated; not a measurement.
{"formula": "YRhBN", "space_group": "P4/nmm", "property": "orbital make-up of the electronic states", "method": {"name": "r²SCAN, with Löwdin's projections of the states", "program": "our DFT code", "known_error": "In our tests on 61 crystals, our DFT code and VASP agreed within 0.05 eV on a centre and 1 point on a share nine times in ten, but another choice of orbitals often changes a share by 10 to 60% of itself, and typically moves a centre by 0.1 eV, or by 0.3 for an early metal's d and 0.7 for a metal's p."}, "notes": ["Our DFT code projects the states on free atoms' orbitals, made orthogonal by Löwdin's method, and our own script averages over energy, so counts and shares are approximate.", "A shell's centre is the mean energy of the middle 80% of its filled states, over all its element's atoms, and its marks are the means around their 10% and 90% points. Its count includes its share of the bonds, so a formally empty shell has one too.", "What a shell has below the lowest energy that is counted, as in the 2s bands of N, O and F, is left out, so its count can be short.", "Energies are from the Fermi level, and states are counted down to −12 eV. A shell may have gaps between its marks, so its centre is a mean and needn't be a level. Weight in a distant band can pull a mark far out, and the centre too.", "Densities of states are of both spins, and are converged to about 5%, except beside narrow peaks and in dips. Those at the Fermi level are averaged over about 0.1 eV, so beside a steep edge they take in its tail.", "The rest of the states lies in shells that aren't named, such as most elements' outer s, or in no orbital, as between the atoms. Most metals' empty p shells aren't projected on, so their neighbours' counts and shares take in part of that weight.", "The d shell of Y is wide enough to take in part of the neighbours' states, so its weight in the filled states and at the Fermi level can be too high."], "values": {"filled_shells": {"Y 4d": {"electrons_per_atom": 1.6, "centre_eV": -3.83, "lower_mark_eV": -7.0, "upper_mark_eV": -1.0}, "Rh 4d": {"electrons_per_atom": 8.2, "centre_eV": -3.14, "lower_mark_eV": -6.1, "upper_mark_eV": -1.1}, "B 2p": {"electrons_per_atom": 2.1, "centre_eV": -4.73, "lower_mark_eV": -6.7, "upper_mark_eV": -1.1}, "N 2p": {"electrons_per_atom": 4.1, "centre_eV": -4.49, "lower_mark_eV": -6.9, "upper_mark_eV": -2.1}}, "states_at_the_fermi_level_per_eV_per_atom": 0.27, "mean_states_per_eV_per_atom_in_ranges_from_the_fermi_level": {"−1.5 to 0 eV": 0.35, "−0.3 to 0 eV": 0.31, "0 to 0.3 eV": 0.13, "0 to 1.5 eV": 0.25}, "shares_at_the_fermi_level_percent": {"Rh 4d": 30, "B 2p": 26, "Y 4d": 25, "N 2p": 9, "the rest": 10}, "states_at_the_fermi_level_per_eV_per_atom_of_its_element": {"Y 4d": 0.27, "Rh 4d": 0.32, "B 2p": 0.27, "N 2p": 0.093}}, "structure": {"origin_choice": 2, "cell": {"a": 3.699, "c": 7.411}, "sites": [["Y", "2c", 0.25, 0.25, 0.3361], ["Rh", "2a", 0.75, 0.25, 0], ["B", "2c", 0.25, 0.25, 0.8451], ["N", "2c", 0.25, 0.25, 0.6445]], "relaxed_in": "r²SCAN", "starting_structure": "a calculated one from the Open Quantum Materials Database"}, "ground_state": {"method": "r²SCAN", "program": "our DFT code", "energy_above_hull_meV_per_atom": 0, "magnetic_order": "none"}, "notes_on_the_results": {"notes": ["Within 1.5 eV of the Fermi level the density of states, per eV and atom and averaged over about 0.1 eV, is highest (0.66) at the lower end of that range. Within 1.5 eV of the Fermi level it is lowest (0.096) at +0.20 eV."]}, "run_times": {"this_property": ["Our DFT code, r²SCAN single point with density of states (8 atoms, 500 k-points, 2,916-point k-mesh for the density of states): 12 s on 16 vCPUs (AMD EPYC)."]}}